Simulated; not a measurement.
{"series": "Guests on sites of Al at the coherent twin boundary on (1 1 1) in fcc Al", "what_changes": "the guest", "about": "These values are gathered from the members' own records, and the series may have further members that aren't given here. A pair of members is compared in the methods that have both. The methods disagree on it if two put it in opposite orders, each by more than any stated margin, and it's otherwise too close to tell if one is within that margin. Signs are counted likewise. A percentage is null where the mean size is within the margin. Agreement between methods doesn't show that they're right.", "quantities": [{"quantity": "the segregation energy on the site nearest the fault's middle, in eV", "methods_and_checks": [{"for": ["a vacancy of Al"], "about": "Each energy is against a site far from the fault, and is negative where the fault binds the guest. r²SCAN relaxed a member in VASP 6.6.1, with plane waves and PAW, and any other functional is a single point on that structure, scaled to its own volume but for HSE06 and TASK. These segregation energies haven't been checked against measurements. Any checks and tests that are quoted were made in another program, our DFT code, on like cells. On six nonmagnetic solutes in metals, the two programs' segregation energies differed on average by 0.005 eV (6%) in r²SCAN, and 0.006 (9%) in PBEsol and RPBE."}, {"for": ["Li on a site of Al", "Be on a site of Al", "Mg on a site of Al", "Si on a site of Al", "P on a site of Al", "S on a site of Al", "Ca on a site of Al", "Ti on a site of Al", "Ni on a site of Al", "Cu on a site of Al", "Zn on a site of Al", "Ga on a site of Al", "Ge on a site of Al", "As on a site of Al", "Se on a site of Al", "Y on a site of Al", "Zr on a site of Al", "Nb on a site of Al", "Mo on a site of Al", "Ru on a site of Al", "Rh on a site of Al", "Pd on a site of Al", "Ag on a site of Al", "Cd on a site of Al", "In on a site of Al", "Sn on a site of Al", "Sb on a site of Al", "Te on a site of Al", "La on a site of Al", "Hf on a site of Al", "Ta on a site of Al", "W on a site of Al", "Re on a site of Al", "Os on a site of Al", "Ir on a site of Al", "Pt on a site of Al", "Au on a site of Al", "Pb on a site of Al", "Bi on a site of Al"], "about": "Each energy is against a site far from the fault, and is negative where the fault binds the guest. r²SCAN relaxed a member in VASP 6.6.1, with plane waves and PAW, and any other functional is a single point on that structure, scaled to its own volume but for HSE06 and TASK. No segregation energy has been checked directly. The changes that they imply in an intrinsic fault's energy missed their check against four measured alloys of Cu and Ag, with 5 to 10% of solute: all fell, as measured, but the median error was 75% (8 mJ/m²), and the three of Cu fell too far. Any checks and tests that are quoted were made in another program, our DFT code, on like cells. On six nonmagnetic solutes in metals, the two programs' segregation energies differed on average by 0.005 eV (6%) in r²SCAN, and 0.006 (9%) in PBEsol and RPBE."}], "members": [{"member": "a vacancy of Al", "r2SCAN": 0.038, "PBEsol": 0.051, "RPBE": 0.054}, {"member": "Li on a site of Al", "r2SCAN": 0.03, "PBEsol": 0.04, "RPBE": 0.041}, {"member": "Be on a site of Al", "r2SCAN": 0.028, "PBEsol": 0.038, "RPBE": 0.04}, {"member": "Mg on a site of Al", "r2SCAN": 0.008, "PBEsol": 0.01, "RPBE": 0.009}, {"member": "Si on a site of Al", "r2SCAN": -0.047, "PBEsol": -0.035, "RPBE": -0.033}, {"member": "P on a site of Al", "note": "The lowest form found isn't the same at every site, so a lower one may have been missed at some.", "r2SCAN": -0.066, "PBEsol": -0.051, "RPBE": -0.052}, {"member": "S on a site of Al", "note": "The lowest form found isn't the same at every site, so a lower one may have been missed at some. The guest lies 0.72 Å off its site at the reference, and not every direction was tried at each site. ", "r2SCAN": -0.236, "PBEsol": -0.165, "RPBE": -0.197}, {"member": "Ca on a site of Al", "note": "The two farthest sites differ by 0.027 eV, or 19% of the largest energy near the fault, so the reference is that uncertain.", "r2SCAN": -0.051, "PBEsol": -0.041, "RPBE": -0.051}, {"member": "Ti on a site of Al", "note": "The two farthest sites differ by 0.069 eV, or 101% of the largest energy near the fault, so the reference is that uncertain.", "r2SCAN": -0.003, "PBEsol": -0.006, "RPBE": -0.008}, {"member": "Ni on a site of Al", "r2SCAN": 0.023, "PBEsol": 0.032, "RPBE": 0.033}, {"member": "Cu on a site of Al", "r2SCAN": 0.015, "PBEsol": 0.023, "RPBE": 0.024}, {"member": "Zn on a site of Al", "r2SCAN": -0.002, "PBEsol": 0.003, "RPBE": 0.002}, {"member": "Ga on a site of Al", "r2SCAN": -0.036, "PBEsol": -0.029, "RPBE": -0.029}, {"member": "Ge on a site of Al", "r2SCAN": -0.07, "PBEsol": -0.054, "RPBE": -0.052}, {"member": "As on a site of Al", "r2SCAN": -0.083, "PBEsol": -0.066, "RPBE": -0.065}, {"member": "Se on a site of Al", "note": "The two farthest sites differ by 0.023 eV, or 29% of the largest energy near the fault, so the reference is that uncertain. The lowest form found isn't the same at every site, so a lower one may have been missed at some.", "r2SCAN": -0.08, "PBEsol": -0.075, "RPBE": -0.079}, {"member": "Y on a site of Al", "note": "The two farthest sites differ by 0.051 eV, or 36% of the largest energy near the fault, so the reference is that uncertain.", "r2SCAN": -0.069, "PBEsol": -0.065, "RPBE": -0.07}, {"member": "Zr on a site of Al", "note": "The two farthest sites differ by 0.072 eV, or 89% of the largest energy near the fault, so the reference is that uncertain.", "r2SCAN": -0.057, "PBEsol": -0.056, "RPBE": -0.058}, {"member": "Nb on a site of Al", "note": "The two farthest sites differ by 0.078 eV, or 74% of the largest energy near the fault, so the reference is that uncertain.", "r2SCAN": -0.066, "PBEsol": -0.054, "RPBE": -0.054}, {"member": "Mo on a site of Al", "note": "The two farthest sites differ by 0.066 eV, or 34% of the largest energy near the fault, so the reference is that uncertain.", "r2SCAN": -0.057, "PBEsol": -0.039, "RPBE": -0.039}, {"member": "Ru on a site of Al", "note": "The two farthest sites differ by 0.029 eV, or 15% of the largest energy near the fault, so the reference is that uncertain.", "r2SCAN": 0.011, "PBEsol": 0.021, "RPBE": 0.022}, {"member": "Rh on a site of Al", "r2SCAN": 0.015, "PBEsol": 0.024, "RPBE": 0.025}, {"member": "Pd on a site of Al", "r2SCAN": 0.008, "PBEsol": 0.017, "RPBE": 0.016}, {"member": "Ag on a site of Al", "r2SCAN": -0.006, "PBEsol": 0.0, "RPBE": -0.003}, {"member": "Cd on a site of Al", "r2SCAN": -0.027, "PBEsol": -0.024, "RPBE": -0.029}, {"member": "In on a site of Al", "r2SCAN": -0.049, "PBEsol": -0.051, "RPBE": -0.053}, {"member": "Sn on a site of Al", "r2SCAN": -0.082, "PBEsol": -0.079, "RPBE": -0.08}, {"member": "Sb on a site of Al", "r2SCAN": -0.11, "PBEsol": -0.103, "RPBE": -0.103}, {"member": "Te on a site of Al", "r2SCAN": -0.129, "PBEsol": -0.122, "RPBE": -0.123}, {"member": "La on a site of Al", "note": "The two farthest sites differ by 0.042 eV, or 22% of the largest energy near the fault, so the reference is that uncertain.", "r2SCAN": -0.164, "PBEsol": -0.152, "RPBE": -0.159}, {"member": "Hf on a site of Al", "note": "The two farthest sites differ by 0.068 eV, or 87% of the largest energy near the fault, so the reference is that uncertain.", "r2SCAN": -0.039, "PBEsol": -0.046, "RPBE": -0.048}, {"member": "Ta on a site of Al", "note": "The two farthest sites differ by 0.076 eV, or 72% of the largest energy near the fault, so the reference is that uncertain.", "r2SCAN": -0.059, "PBEsol": -0.054, "RPBE": -0.056}, {"member": "W on a site of Al", "note": "The two farthest sites differ by 0.068 eV, or 33% of the largest energy near the fault, so the reference is that uncertain.", "r2SCAN": -0.066, "PBEsol": -0.053, "RPBE": -0.053}, {"member": "Re on a site of Al", "note": "The two farthest sites differ by 0.050 eV, or 21% of the largest energy near the fault, so the reference is that uncertain.", "r2SCAN": -0.035, "PBEsol": -0.024, "RPBE": -0.024}, {"member": "Os on a site of Al", "note": "The two farthest sites differ by 0.031 eV, or 14% of the largest energy near the fault, so the reference is that uncertain.", "r2SCAN": -0.004, "PBEsol": 0.004, "RPBE": 0.004}, {"member": "Ir on a site of Al", "r2SCAN": 0.002, "PBEsol": 0.006, "RPBE": 0.008}, {"member": "Pt on a site of Al", "r2SCAN": -0.006, "PBEsol": 0.0, "RPBE": 0.001}, {"member": "Au on a site of Al", "r2SCAN": -0.025, "PBEsol": -0.018, "RPBE": -0.019}, {"member": "Pb on a site of Al", "r2SCAN": -0.118, "PBEsol": -0.109, "RPBE": -0.11}, {"member": "Bi on a site of Al", "r2SCAN": -0.139, "PBEsol": -0.126, "RPBE": -0.126}], "agreement": {"margin": 0.01, "all methods": {"on_each_member's_sign": {"agree": 32, "disagree": 0, "too_close_to_tell": 8}, "on_each_pair's_order": {"agree": 661, "disagree": 0, "too_close_to_tell": 119}}, "PBEsol against r2SCAN": {"on_each_member's_sign": {"agree": 32, "disagree": 0, "too_close_to_tell": 8}, "on_each_pair's_order": {"agree": 670, "disagree": 0, "too_close_to_tell": 110}, "mean_difference": 0.00938, "mean_absolute_difference_as_percent_of_the_mean_size": 18.5, "mean_absolute_difference_in_changes_between_members_as_percent_of_their_mean_size": 13.8}, "RPBE against r2SCAN": {"on_each_member's_sign": {"agree": 32, "disagree": 0, "too_close_to_tell": 8}, "on_each_pair's_order": {"agree": 663, "disagree": 0, "too_close_to_tell": 117}, "mean_difference": 0.00773, "mean_absolute_difference_as_percent_of_the_mean_size": 16.4, "mean_absolute_difference_in_changes_between_members_as_percent_of_their_mean_size": 13.7}}}, {"quantity": "the segregation energy on the next site, 2.3 Å from the fault's middle, in eV", "methods_and_checks": [{"for": ["a vacancy of Al"], "about": "Each energy is against a site far from the fault, and is negative where the fault binds the guest. r²SCAN relaxed a member in VASP 6.6.1, with plane waves and PAW, and any other functional is a single point on that structure, scaled to its own volume but for HSE06 and TASK. These segregation energies haven't been checked against measurements. Any checks and tests that are quoted were made in another program, our DFT code, on like cells. On six nonmagnetic solutes in metals, the two programs' segregation energies differed on average by 0.005 eV (6%) in r²SCAN, and 0.006 (9%) in PBEsol and RPBE."}, {"for": ["Li on a site of Al", "Be on a site of Al", "Mg on a site of Al", "Si on a site of Al", "P on a site of Al", "S on a site of Al", "Ca on a site of Al", "Ti on a site of Al", "Ni on a site of Al", "Cu on a site of Al", "Zn on a site of Al", "Ga on a site of Al", "Ge on a site of Al", "As on a site of Al", "Se on a site of Al", "Y on a site of Al", "Zr on a site of Al", "Nb on a site of Al", "Mo on a site of Al", "Ru on a site of Al", "Rh on a site of Al", "Pd on a site of Al", "Ag on a site of Al", "Cd on a site of Al", "In on a site of Al", "Sn on a site of Al", "Sb on a site of Al", "Te on a site of Al", "La on a site of Al", "Hf on a site of Al", "Ta on a site of Al", "W on a site of Al", "Re on a site of Al", "Os on a site of Al", "Ir on a site of Al", "Pt on a site of Al", "Au on a site of Al", "Pb on a site of Al", "Bi on a site of Al"], "about": "Each energy is against a site far from the fault, and is negative where the fault binds the guest. r²SCAN relaxed a member in VASP 6.6.1, with plane waves and PAW, and any other functional is a single point on that structure, scaled to its own volume but for HSE06 and TASK. No segregation energy has been checked directly. The changes that they imply in an intrinsic fault's energy missed their check against four measured alloys of Cu and Ag, with 5 to 10% of solute: all fell, as measured, but the median error was 75% (8 mJ/m²), and the three of Cu fell too far. Any checks and tests that are quoted were made in another program, our DFT code, on like cells. On six nonmagnetic solutes in metals, the two programs' segregation energies differed on average by 0.005 eV (6%) in r²SCAN, and 0.006 (9%) in PBEsol and RPBE."}], "members": [{"member": "a vacancy of Al", "r2SCAN": -0.05, "PBEsol": -0.044, "RPBE": -0.044}, {"member": "Li on a site of Al", "r2SCAN": -0.029, "PBEsol": -0.022, "RPBE": -0.024}, {"member": "Be on a site of Al", "r2SCAN": 0.018, "PBEsol": 0.016, "RPBE": 0.015}, {"member": "Mg on a site of Al", "r2SCAN": -0.035, "PBEsol": -0.029, "RPBE": -0.028}, {"member": "Si on a site of Al", "r2SCAN": 0.0, "PBEsol": -0.006, "RPBE": -0.007}, {"member": "P on a site of Al", "note": "The lowest form found isn't the same at every site, so a lower one may have been missed at some.", "r2SCAN": -0.048, "PBEsol": -0.054, "RPBE": -0.065}, {"member": "S on a site of Al", "note": "The lowest form found isn't the same at every site, so a lower one may have been missed at some. The guest lies 0.72 Å off its site at the reference, and not every direction was tried at each site. ", "r2SCAN": -0.064, "PBEsol": -0.051, "RPBE": -0.048}, {"member": "Ca on a site of Al", "note": "The two farthest sites differ by 0.027 eV, or 19% of the largest energy near the fault, so the reference is that uncertain.", "r2SCAN": -0.144, "PBEsol": -0.118, "RPBE": -0.116}, {"member": "Ti on a site of Al", "note": "The two farthest sites differ by 0.069 eV, or 101% of the largest energy near the fault, so the reference is that uncertain.", "r2SCAN": 0.04, "PBEsol": 0.084, "RPBE": 0.085}, {"member": "Ni on a site of Al", "r2SCAN": 0.083, "PBEsol": 0.077, "RPBE": 0.072}, {"member": "Cu on a site of Al", "r2SCAN": 0.039, "PBEsol": 0.033, "RPBE": 0.028}, {"member": "Zn on a site of Al", "r2SCAN": 0.012, "PBEsol": 0.008, "RPBE": 0.004}, {"member": "Ga on a site of Al", "r2SCAN": 0.004, "PBEsol": -0.001, "RPBE": -0.004}, {"member": "Ge on a site of Al", "r2SCAN": -0.002, "PBEsol": -0.011, "RPBE": -0.012}, {"member": "As on a site of Al", "r2SCAN": -0.027, "PBEsol": -0.036, "RPBE": -0.039}, {"member": "Se on a site of Al", "note": "The two farthest sites differ by 0.023 eV, or 29% of the largest energy near the fault, so the reference is that uncertain. The lowest form found isn't the same at every site, so a lower one may have been missed at some.", "r2SCAN": -0.066, "PBEsol": -0.071, "RPBE": -0.081}, {"member": "Y on a site of Al", "note": "The two farthest sites differ by 0.051 eV, or 36% of the largest energy near the fault, so the reference is that uncertain.", "r2SCAN": -0.14, "PBEsol": -0.095, "RPBE": -0.093}, {"member": "Zr on a site of Al", "note": "The two farthest sites differ by 0.072 eV, or 89% of the largest energy near the fault, so the reference is that uncertain.", "r2SCAN": -0.029, "PBEsol": 0.022, "RPBE": 0.025}, {"member": "Nb on a site of Al", "note": "The two farthest sites differ by 0.078 eV, or 74% of the largest energy near the fault, so the reference is that uncertain.", "r2SCAN": 0.105, "PBEsol": 0.15, "RPBE": 0.152}, {"member": "Mo on a site of Al", "note": "The two farthest sites differ by 0.066 eV, or 34% of the largest energy near the fault, so the reference is that uncertain.", "r2SCAN": 0.196, "PBEsol": 0.224, "RPBE": 0.225}, {"member": "Ru on a site of Al", "note": "The two farthest sites differ by 0.029 eV, or 15% of the largest energy near the fault, so the reference is that uncertain.", "r2SCAN": 0.199, "PBEsol": 0.203, "RPBE": 0.2}, {"member": "Rh on a site of Al", "r2SCAN": 0.149, "PBEsol": 0.144, "RPBE": 0.138}, {"member": "Pd on a site of Al", "r2SCAN": 0.09, "PBEsol": 0.084, "RPBE": 0.075}, {"member": "Ag on a site of Al", "r2SCAN": 0.04, "PBEsol": 0.035, "RPBE": 0.026}, {"member": "Cd on a site of Al", "r2SCAN": 0.011, "PBEsol": 0.007, "RPBE": -0.001}, {"member": "In on a site of Al", "r2SCAN": 0.001, "PBEsol": -0.004, "RPBE": -0.009}, {"member": "Sn on a site of Al", "r2SCAN": -0.003, "PBEsol": -0.012, "RPBE": -0.015}, {"member": "Sb on a site of Al", "r2SCAN": -0.013, "PBEsol": -0.026, "RPBE": -0.028}, {"member": "Te on a site of Al", "r2SCAN": -0.039, "PBEsol": -0.054, "RPBE": -0.058}, {"member": "La on a site of Al", "note": "The two farthest sites differ by 0.042 eV, or 22% of the largest energy near the fault, so the reference is that uncertain.", "r2SCAN": -0.192, "PBEsol": -0.156, "RPBE": -0.156}, {"member": "Hf on a site of Al", "note": "The two farthest sites differ by 0.068 eV, or 87% of the largest energy near the fault, so the reference is that uncertain.", "r2SCAN": -0.019, "PBEsol": 0.027, "RPBE": 0.028}, {"member": "Ta on a site of Al", "note": "The two farthest sites differ by 0.076 eV, or 72% of the largest energy near the fault, so the reference is that uncertain.", "r2SCAN": 0.106, "PBEsol": 0.149, "RPBE": 0.15}, {"member": "W on a site of Al", "note": "The two farthest sites differ by 0.068 eV, or 33% of the largest energy near the fault, so the reference is that uncertain.", "r2SCAN": 0.204, "PBEsol": 0.231, "RPBE": 0.233}, {"member": "Re on a site of Al", "note": "The two farthest sites differ by 0.050 eV, or 21% of the largest energy near the fault, so the reference is that uncertain.", "r2SCAN": 0.238, "PBEsol": 0.253, "RPBE": 0.253}, {"member": "Os on a site of Al", "note": "The two farthest sites differ by 0.031 eV, or 14% of the largest energy near the fault, so the reference is that uncertain.", "r2SCAN": 0.227, "PBEsol": 0.231, "RPBE": 0.229}, {"member": "Ir on a site of Al", "r2SCAN": 0.185, "PBEsol": 0.177, "RPBE": 0.172}, {"member": "Pt on a site of Al", "r2SCAN": 0.124, "PBEsol": 0.111, "RPBE": 0.102}, {"member": "Au on a site of Al", "r2SCAN": 0.07, "PBEsol": 0.059, "RPBE": 0.05}, {"member": "Pb on a site of Al", "r2SCAN": -0.007, "PBEsol": -0.017, "RPBE": -0.021}, {"member": "Bi on a site of Al", "r2SCAN": -0.019, "PBEsol": -0.03, "RPBE": -0.033}], "agreement": {"margin": 0.01, "all methods": {"on_each_member's_sign": {"agree": 30, "disagree": 2, "too_close_to_tell": 8}, "on_each_pair's_order": {"agree": 682, "disagree": 26, "too_close_to_tell": 72}}, "PBEsol against r2SCAN": {"on_each_member's_sign": {"agree": 30, "disagree": 2, "too_close_to_tell": 8}, "on_each_pair's_order": {"agree": 687, "disagree": 21, "too_close_to_tell": 72}, "mean_difference": 0.00683, "mean_absolute_difference_as_percent_of_the_mean_size": 20.2, "mean_absolute_difference_in_changes_between_members_as_percent_of_their_mean_size": 19.0}, "RPBE against r2SCAN": {"on_each_member's_sign": {"agree": 30, "disagree": 2, "too_close_to_tell": 8}, "on_each_pair's_order": {"agree": 683, "disagree": 26, "too_close_to_tell": 71}, "mean_difference": 0.00413, "mean_absolute_difference_as_percent_of_the_mean_size": 24.5, "mean_absolute_difference_in_changes_between_members_as_percent_of_their_mean_size": 22.1}}}]}